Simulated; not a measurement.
{"formula": "TeSeO4", "space_group": "Cc", "property": "surface energy and band edges", "of": {"face": "(0 1 0)", "termination": "O, with TeO2 at 0.78 Å beneath it as cut"}, "method": {"name": "r²SCAN on a slab, with HSE06 for the band edges that are marked so", "program": "dft", "known_error": "In our tests on ten faces, ionisation energies were on average 0.4 eV off in HSE06 and 0.8 in r²SCAN, and up to 1.1 and 1.7 too low (MgO), and seven faces' affinities 0.3 and 0.4 eV off on average, and up to 0.9 and 1.2; the surface energy is untested."}, "notes": ["The band edges are the crystal's own, and leave out the face's states in the gap.", "The cut breaks 6.6 Te–O (2.05 Å) bonds per nm², for the two new faces together.", "The slab is bare and stoichiometric. A learned potential (PET-OMat) chose its cut and starting positions, from which r²SCAN relaxed it, with its middle held. A reconstruction may have been missed.", "The remaining notes are on the crystal's structure and ground state.", "The gap in r²SCAN is typically 20 to 30% too narrow, by our tests.", "With spin–orbit coupling a gap in r²SCAN is usually too narrow, so it needn't be nearer the real one than the gap without."], "structure": {"cell": {"a": 8.078, "b": 12.558, "c": 4.461, "beta": 123.4}, "sites": [["Te", "4a", 0, 0.1107, 0], ["Se", "4a", 0.0015, 0.3777, 0.2584], ["O", "4a", 0.1882, 0.3902, 0.1808], ["O", "4a", 0.3147, 0.1068, 0.3124], ["O", "4a", 0.4979, 0.4528, 0.885], ["O", "4a", 0.4988, 0.2544, 0.8238]], "relaxed_in": "r²SCAN", "starting_structure": "a measured one from the Crystallography Open Database", "slab": {"atoms": 36, "thickness_A": 18.8, "surface_cell": {"a": 4.46, "b": 6.74, "gamma": 90.1}}}, "values": {"surface_energy_J_per_m2": 0.42, "ionisation_energy_eV": 7.39, "electron_affinity_eV": 3.98, "ionisation_energy_hse06_eV": 7.93, "electron_affinity_hse06_eV": 3.74, "gap_at_face_eV": 3.31, "empty_surface_states_below_conduction_bottom_eV": 0.1, "tensile_surface_stress_averaged_over_directions_N_per_m": -0.1, "outer_atoms_move_out_from_slab_middle_A": {"O": 0.37}}, "ground_state": {"method": "r²SCAN", "program": "dft", "energy_above_hull_meV_per_atom": 0, "magnetic_order": "none"}, "notes_on_the_results": {"notes": ["The values leave out spin–orbit coupling, which takes the crystal's gap from 3.41 to 3.28 eV, and can move both band edges.", "The remaining notes are on the crystal's structure and ground state.", "The crystal's structure is within 0.1 Å of space group Ima2.", "The crystal's relaxation began in space group P1 with 12 atoms in the primitive cell, and ended within 0.03 Å of the higher symmetry of space group Cc."]}, "run_times": {"this_property": ["The learned potential PET-OMat, first guess at the structure, which DFT may not use (12 atoms): 6 s on 4 vCPUs (AMD EPYC).", "The learned potential PET-OMat, screening and relaxations of candidate slabs, 5 runs (at most 128 atoms): from 98 s (1 face) to 8.8 min (13 faces) on 16 vCPUs (Intel Xeon), summing to 18 min.", "r²SCAN relaxation in a fixed cell, 6 runs (cell with vacuum): from 61 s (24 atoms, 12 k-points, 7 steps) to 21 min (96 atoms, 4 k-points, 10 steps) on 16 vCPUs, summing to 50 min.", "r²SCAN single point, 7 runs: from 6 s (12 atoms, 60 k-points) to 24 s (48 atoms, 3 k-points, cell with vacuum) on 4 vCPUs (AMD EPYC), summing to 86 s.", "r²SCAN single point, 11 runs: from 13 s (24 atoms, 36 k-points) to 14 min (120 atoms, 6 k-points, cell with vacuum) on 16 vCPUs, summing to 32 min.", "r²SCAN single point (120 atoms, 40 k-points, cell with vacuum): 16 min on 32 vCPUs (AMD EPYC).", "r²SCAN single point with band energies, 3 runs (cell with vacuum): from 55 s (36 atoms, 15 k-points, bands at 35 k-points) to 22 min (96 atoms, 10 k-points, bands at 16 k-points) on 16 vCPUs (AMD EPYC), summing to 35 min.", "r²SCAN single point with band energies (12 atoms, 45 k-points, bands at 1 k-point): 7 s on 4 vCPUs (AMD EPYC).", "HSE06 single point with band energies (12 atoms, 45 k-points, bands at 6 k-points): 1.9 min on 16 vCPUs (Intel Xeon).", "HSE06 single point, 3 runs (cell with vacuum): from 2.4 min (24 atoms, 6 k-points) to 15 min (60 atoms, 3 k-points) on 16 vCPUs, summing to 27 min.", "Together these used 52 vCPU-hours.", "These runs were for 5 cuts of its faces together."]}}